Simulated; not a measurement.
{"formula": "Ba6Cu2Sn7", "space_group": "C2/m", "property": "electric field gradients and quadrupole couplings", "method": {"name": "r²SCAN", "program": "dft", "known_error": "In our tests on 74 crystals, 83 quadrupole couplings of various elements lay typically 10% from the measured ones, and within 25% four times in five, though small ones can be far off."}, "notes": ["The gradients are for atoms at rest. Vzz is the tensor's principal value of largest size. A coupling is the size of eQVzz/h, for the isotope's tabulated quadrupole moment Q (Stone, IAEA, INDC(NDS)-0833, 2021). A site's number counts its element's sites in the structure's order.", "Spin–orbit coupling is left out, which can move the gradients at and beside Sn. In our tests it moved some heavy elements' by next to nothing, and Bi's in Bi₂Se₃ by over half."], "caution": "Some of these results are doubtful; see the notes after them.", "values": {"sites": {"Ba1": {"Vzz_1e21_V_per_m2": -1.71, "asymmetry": 0.24, "isotope": "137Ba", "quadrupole_coupling_size_MHz": 9.79, "highest_NQR_line_MHz": 4.94}, "Ba2": {"Vzz_1e21_V_per_m2": -5.14, "asymmetry": 0.21, "isotope": "137Ba", "quadrupole_coupling_size_MHz": 29.3, "highest_NQR_line_MHz": 14.8}, "Ba3": {"Vzz_1e21_V_per_m2": 6.64, "asymmetry": 0.25, "isotope": "137Ba", "quadrupole_coupling_size_MHz": 37.9, "highest_NQR_line_MHz": 19.1}, "Cu": {"Vzz_1e21_V_per_m2": -2.0, "asymmetry": 0.08, "Vzz_axis": "along c (towards a neighbouring Sn)", "isotope": "63Cu", "quadrupole_coupling_size_MHz": 10.6, "highest_NQR_line_MHz": 5.31}, "Sn1": {"Vzz_1e21_V_per_m2": -28.4, "asymmetry": 0.31}, "Sn2": {"Vzz_1e21_V_per_m2": 12.5, "asymmetry": 0.98}, "Sn3": {"Vzz_1e21_V_per_m2": 15.5, "asymmetry": 0.26}, "Sn4": {"Vzz_1e21_V_per_m2": -26.0, "asymmetry": 0.03}}}, "structure": {"cell": {"a": 15.13, "b": 5.024, "c": 13.272, "beta": 90.72}, "sites": [["Ba", "4i", 0.1915, 0, 0.8014], ["Ba", "4i", 0.3592, 0, 0.4984], ["Ba", "4i", 0.4705, 0, 0.8023], ["Cu", "4i", 0.1647, 0, 0.0969], ["Sn", "2a", 0, 0, 0], ["Sn", "4i", 0.0062, 0, 0.6106], ["Sn", "4i", 0.1733, 0, 0.3077], ["Sn", "4i", 0.3342, 0, 0.014]], "relaxed_in": "r²SCAN", "starting_structure": "a guess, made by putting other elements into another crystal's structure, and relaxing or resizing it with learned potentials"}, "ground_state": {"method": "r²SCAN", "program": "dft", "energy_above_hull_meV_per_atom": 91, "magnetic_order": "none"}, "notes_on_the_results": {"notes": ["By Löwdin's projections, Cu's d orbitals hold 9.74 electrons, and dxy + dx²−y² − (dxz + dyz)/2 − dz² is −0.02, with z along the axis of Vzz. These counts move charge from anions to cations, so they compare only between sites with like neighbours, and to about 0.03 electron. A positive imbalance makes Vzz more positive, but uneven p orbitals, which aren't counted, often outweigh it.", "At Ba1, Ba2, Ba3, Sn1, Sn2, Sn3 and Sn4, a coarser mesh of k-points may change the gradient by up to a quarter, or by 0.04 × 10²¹ V/m² where it is small.", "Where the asymmetry is near 1, Vzz's sign and axis say little."]}, "run_times": {"this_property": ["r²SCAN single point with electric field gradients, 2 runs (15 atoms): 27 s (192 k-points) and 64 s (400 k-points) on 16 vCPUs (Intel Xeon).", "r²SCAN single point (15 atoms, 192 k-points): 52 s on 16 vCPUs (Intel Xeon).", "Together these used 38 vCPU-minutes."]}}